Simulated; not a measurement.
{"material": "amorphous B₆₉Ca₂₁Si₁₀ oxide", "nominal_atomic_percent": {"B": 28.22, "Ca": 8.59, "O": 59.1, "Si": 4.09}, "how_its_cells_were_made": "The learned potential PET-MAD-S 1.6 cooled 6 melts of about 99 atoms (starting temperature 2900 to 3200 K) at 81 to 89 K/ps, with its pressure corrected to DFT's, to 45% of their starting temperature, and then to 300 K in a few ps. VASP, in r²SCAN+rVV10 without spin, then relaxed each glass's atoms and volume at 0 K. Springs kept the hot anions from pairing. So fast a quench leaves more disorder than a real glass has, and the composition may really crystallise or unmix.", "caution": "Some of these results are doubtful; see the notes after them.", "cells": 6, "density": {"method": "The volume that VASP's r²SCAN+rVV10 gave after the learned potential's quench.", "known_error": "It was 4% from the measured density (root mean square) in 45 oxide glasses and dense films.", "g_per_cm3": 2.36}, "thermal_conductivity": {"method": "Calculated by the harmonic theory of Allen and Feldman, in r²SCAN+rVV10 without spin, by our plane-wave PAW DFT code. That relaxed each cell's atoms again at its volume, to 0.003 eV/Å, and found its force constants by perturbation theory, at 500 eV and Γ. They were interpolated to 4×4×4 wavevectors, with the long-ranged forces of the Born charges. A mode's diffusivity sums its couplings to the others by the heat flux, and we gave that sum's delta function a Gaussian's standard deviation of 1.8 meV, which is four spacings of the lower half of the modes. The modes have Bose–Einstein statistics, and the structure is frozen at every temperature. Anharmonicity, the long free paths of sound waves, any electrons' heat and a film's interfaces are left out.", "known_error": "It usually reads low, and it failed its check on films. For about 55 bulk oxide glasses at room temperature, it gave a median 0.8 of the measured value, and 0.65 to 1.1 for eight in ten. About a quarter of those were measured as diffusivities, which we multiplied by our own heat capacities. For 19 oxide and nitride films the median was 0.8 too, but that range was 0.5 to 1.6, and it predicted the changes between one laboratory's films no better than assuming none. In–Zn and In–Ga–Zn oxides read 0.45 to 0.75, and no oxide of Hf or Zr could be checked. Other temperatures are nearly unchecked, and the cold values can be much lower still, as Si₃N₄'s was at 100 K.", "numerical_tests": "In tests on three to fourteen oxide cells each, other k-points, a higher cutoff or HSE06 moved the value at 300 K by under 2%. Twice the atoms moved Al₂O₃'s by 2%, and SiO₂'s by −1 ± 8%. VASP's force constants, with our own sum, agreed within 3% in two cells.", "cautions": ["Some of these results are doubtful; see the notes after them."], "at_300_k_w_per_m_k": 0.674, "its_standard_error_over_the_cells": 0.02, "by_cell_at_300_k_w_per_m_k": {"1": 0.621, "2": 0.641, "3": 0.668, "4": 0.711, "5": 0.642, "6": 0.761}, "thermal_diffusivity_at_300_k_mm2_per_s": 0.348, "by_temperature_w_per_m_k": {"100 K": 0.357, "150 K": 0.473, "200 K": 0.557, "250 K": 0.621, "300 K": 0.674, "400 K": 0.755, "500 K": 0.812, "600 K": 0.853}, "notes_on_the_results": {"cautions": ["In cells 4 and 5, some interpolated modes away from Γ are imaginary, and are left out."]}}, "minimum_thermal_conductivity": {"method": "Cahill and Pohl's formula, for comparison, with the speeds of sound from Voigt's averages of VASP's r²SCAN+rVV10 elastic constants. For those a learned potential proposed how the ions follow a strain.", "known_error": "For about 75 oxides and nitrides, the value at 300 K was a median 1.0 times the measured one, and 0.7 to 1.6 for eight in ten. Such cells' Young's moduli average about a fifth under the measured ones, so the speeds are probably a tenth low.", "longitudinal_and_transverse_speeds_km_per_s": [5.31, 2.92], "at_300_k_w_per_m_k": 1.0, "at_high_temperature_w_per_m_k": 1.2}, "thermodynamics": {"method": "Our harmonic sums over the same r²SCAN+rVV10 modes of our DFT code, at constant volume.", "known_error": "They weren't checked against measurements. They leave out anharmonicity, expansion, the glass transition and the configurational entropy.", "heat_capacity_j_per_g_k": {"100 K": 0.318, "150 K": 0.474, "200 K": 0.606, "250 K": 0.721, "300 K": 0.819, "400 K": 0.976, "500 K": 1.09, "600 K": 1.17}, "vibrational_entropy_at_300_k_j_per_k_and_mole_of_atoms": 14.1, "zero_point_energy_mev_per_atom": 115.0}, "vibrations": {"method": "Our sums over the same harmonic r²SCAN+rVV10 modes and Allen–Feldman diffusivities of our DFT code, with the cells pooled. A participation ratio is 1 where all atoms share a mode's energy equally.", "known_error": "They weren't checked against measurements. In four cells of various glasses, VASP's wavenumbers agreed within about 5 cm⁻¹ (root mean square). So small a cell describes the lowest band poorly, and overstates a localised mode's participation ratio.", "columns": ["per cent of the modes", "their mean diffusivity in mm²/s", "per cent of the conductivity at 300 K", "their mean participation ratio at Γ", "per cent of the infrared intensity at Γ, by the Born charges of every cell"], "by_wavenumber_per_cm": {"0 to 100": [6.5, 0.667, 21.9, 0.35, 0.2], "100 to 200": [13.5, 0.443, 29.3, 0.35, 1.3], "200 to 300": [11.5, 0.363, 19.0, 0.32, 2.8], "300 to 400": [8.4, 0.278, 9.6, 0.34, 2.3], "400 to 500": [7.2, 0.217, 5.6, 0.34, 2.4], "500 to 600": [7.2, 0.204, 4.4, 0.33, 2.6], "600 to 700": [9.0, 0.174, 3.8, 0.26, 4.0], "700 to 800": [6.5, 0.175, 2.2, 0.24, 3.8], "800 to 900": [4.1, 0.223, 1.4, 0.27, 5.0], "900 to 1000": [3.8, 0.198, 0.9, 0.21, 7.1], "1000 to 1100": [4.4, 0.186, 0.7, 0.17, 10.6], "1100 to 1200": [3.6, 0.174, 0.4, 0.14, 11.9], "1200 to 1300": [3.4, 0.183, 0.3, 0.14, 12.1], "1300 to 1400": [4.6, 0.21, 0.3, 0.14, 16.4], "1400 to 1500": [4.7, 0.276, 0.3, 0.14, 14.1], "1500 to 1600": [1.7, 0.252, 0.1, 0.1, 2.8], "2000 to 2100": [0.1, 0.014, 0.0, 0.02, 0.5]}}, "dielectric_response": {"method": "Perturbation theory in r²SCAN+rVV10 by our DFT code, on a shifted 2×2×2 mesh, with the ions' part from the harmonic modes at Γ. One soft mode can dominate that part in a cell, so these are medians over every cell.", "known_error": "These weren't themselves checked against measurements. In 356 oxide cells both constants were a median 2% above those of a method in VASP, whose static constant erred by about 25% against measured oxides. That one was 1.6 to 1.8 times too high for five of nine films with much La or Zr, and only 0.4 to 0.6 of the four highest measured constants, those of Nb₂O₅, SrTa₂O₆, LaLuO₃ and a bismuth borate.", "electronic_dielectric_constant": 2.45, "static_dielectric_constant": 5.78, "mean_born_charges_e": {"B": 2.21, "Ca": 2.36, "O": -1.62, "Si": 3.23}}, "notes_on_the_results": {"caution": ["In these cells, as last relaxed in r²SCAN+rVV10 by our DFT code, boron has only two neighbours within 2 Å at 2 of 168 sites. The learned potential's fast quench often leaves such atoms, which a real glass needn't have. In r²SCAN+rVV10, cells with them typically have a harmonic mode at 1,800 to 2,100 cm⁻¹, which cells without them lack."]}, "run_times": ["r²SCAN+rVV10 relaxation, perturbation theory with a field and Allen–Feldman sums in our DFT code, 6 runs (98 to 100 atoms): 348 to 451 s each on 16 vCPUs (AMD EPYC)."]}